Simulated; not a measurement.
{"formula": "Fr2FeF6", "space_group": "I4/mmm", "property": "effective masses", "method": {"name": "r²SCAN+U without spin–orbit coupling or phonons, as the bare bands' conductivity masses, averaged over each edge's carriers at 300 K", "program": "The DFT code and BoltzTraP2 26.3.1"}, "notes": ["A carrier's mass is the harmonic mean over directions.", "The distance to the next band is the least at one k-point, among the states within 0.1 eV of the edge.", "A density-of-states mass is that of one band with both spins which would hold as many carriers.", "The moments are held in their order, which a real crystal may have lost at 300 K. Another order, even of nearly the same energy, can halve or double a heavy mass.", "Values are capped at 50 mₑ. A heavier mass is only rough, and the interpolation's noise can make it far too light.", "These masses can depend strongly on the U, and with the same U two codes differed by a quarter in one of our tests. Real carriers in such a crystal may hop as small polarons, which are left out.", "Coordinates of k are in the reciprocal axes of the conventional cell.", "The remaining notes are on the crystal's structure and ground state.", "Nearly all the compounds of Fr from which the hull is built are copies of like elements' compounds, so a missing competing phase is likelier than usual.", "In our tests on five chlorides and bromides, the gap in r²SCAN with a U was up to 1.5 eV too narrow. We have tested no fluoride, whose gap may be several eV too narrow.", "r²SCAN+U can choose the wrong magnetic order, or give one to a crystal that really has none.", "With a U, an order of the d orbitals can distort a crystal far more than it really does."], "caution": "Some of these results are doubtful; see the notes after them.", "values": {"electron_mass_mₑ": 9.9, "electron_masses_by_direction_mₑ": {"in the ab plane": 11, "along c": 8.2}, "electron_density_of_states_mass_mₑ": 4.2, "effective_density_of_conduction_states_at_300_K_per_cm3": 2.2e+20, "conduction_bottom_at": "zone-boundary point k = (0, 0, 1)", "distance_to_the_next_conduction_band_of_its_spin_eV": "over 5", "distance_to_the_conduction_bottom_of_the_other_spin_eV": 1.79, "hole_mass_mₑ": 32, "hole_masses_by_direction_mₑ": {"in the ab plane": 22, "along c": "over 50"}, "hole_density_of_states_mass_mₑ": 14, "effective_density_of_valence_states_at_300_K_per_cm3": 1.3e+21, "valence_top_at": "zone-boundary point k = (0, 0, 1)", "distance_to_the_next_valence_band_of_its_spin_eV": 1.25, "distance_to_the_valence_top_of_the_other_spin_eV": 1.16}, "structure": {"cell": {"a": 6.638, "c": 8.746}, "sites": [["Fr", "4d", 0, 0.5, 0.25], ["Fe", "2a", 0, 0, 0], ["F", "4e", 0, 0, 0.2023], ["F", "8h", 0.2007, 0.2007, 0]], "relaxed_in": "r²SCAN+U (U = 2.5 eV on Fe)", "starting_structure": "a guess, made by putting other elements into another crystal's structure, with its cell estimated from like compounds, by learned potentials and a fit to DFT's volumes"}, "ground_state": {"method": "r²SCAN+U", "program": "dft", "energy_above_hull_meV_per_atom": 0, "magnetic_order": "ferromagnetic", "kind_of_order_is_decided_in_this_method": false}, "notes_on_the_results": {"notes": ["Electrons, whose edge lies at the zone-boundary point k = (0, 0, 1): 11.1 mₑ in the ab plane and 8.15 along c, with a harmonic mean of 9.91. Their density-of-states mass, that of one band with both spins which would hold as many carriers as all their valleys do, is 4.22 mₑ. At the edge's own wavevector, the next band of its spin lies 7.65 eV higher. Among the states within 0.1 eV of the edge, that vertical distance falls to about 6.46 eV. The other spin's edge lies about 1.79 eV higher.", "Holes, whose edge lies at the zone-boundary point k = (0, 0, 1): 21.6 mₑ in the ab plane and 1700 along c, with a harmonic mean of 32.1. Their density-of-states mass, that of one band with both spins which would hold as many carriers as all their valleys do, is 13.9 mₑ. At the edge's own wavevector, the next band of its spin lies 1.42 eV lower. Among the states within 0.1 eV of the edge, that vertical distance falls to about 1.25 eV. The other spin's edge lies about 1.16 eV lower.", "The gap of these bands, 0.67 eV, is well under HSE06's, 2.14, but HSE06 can overstate the gaps of such compounds, so either may be the nearer.", "The remaining notes are on the crystal's structure and ground state.", "The crystal's relaxation began in space group Fm-3m with 9 atoms in the primitive cell, and didn't keep that symmetry.", "The magnetic order is undecided, since the lowest states are too close to rank with confidence."], "on_the_method": {"known_error": "We have no test on magnets or on bands as narrow as its electrons' and holes', whose masses depend strongly on the functional and the U, and whose real carriers often hop as small polarons."}}, "run_times": {"this_property": ["r²SCAN+U single point with band energies (9 atoms, 192 k-points, bands at 40 k-points, spin-polarised): 26 s on 4 vCPUs (AMD EPYC).", "r²SCAN+U single point with band energies, 3 runs (9 atoms, 192 k-points, spin-polarised): from 19 s to 38 s (both of those: bands at 320 k-points) on 16 vCPUs, summing to 79 s.", "BoltzTraP2, band interpolation and Boltzmann transport (9 atoms, 2 bands, 50 irreducible k-points): 3 s on 4 vCPUs (AMD EPYC).", "Together these used 23 vCPU-minutes."]}}